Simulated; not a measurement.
{"formula": "Pd2TiSn", "space_group": "Fm-3m", "property": "relaxed structure and ground state", "method": {"name": "PBE+D3", "program": "dft", "in_general": "The crystal is relaxed with density functional theory in a plane-wave PAW code, using PBE+D3, with spin. That is PBE, a GGA functional, with the D3(BJ) correction for dispersion forces. DFT starts from a learned potential's guess (PET-MAD or PET-OMat) where that lies near the starting structure, and from the starting structure too where the guess goes far. A few collinear magnetic orders are tried wherever a moment survives, and the relaxation keeps the starting symmetry unless such an order lowers it. All this is at 0 K, for perfectly ordered crystals, without zero-point energy, spin–orbit coupling or a Hubbard U."}, "structure": {"cell": {"a": 6.384}, "sites": [["Pd", "8c", 0.25, 0.25, 0.25], ["Ti", "4a", 0, 0, 0], ["Sn", "4b", 0.5, 0.5, 0.5]], "relaxed_in": "PBE+D3", "starting_structure": "a calculated one from the Materials Cloud three-dimensional crystals database, as copied in the data set Massive Atomic Diversity", "before_relaxation": {"space_group": "Fm-3m", "cell": {"a": 6.374}, "sites": [["Pd", "8c", 0.25, 0.25, 0.25], ["Ti", "4a", 0, 0, 0], ["Sn", "4b", 0.5, 0.5, 0.5]]}}, "values": {"volume_Å3_per_atom": 16.26, "density_g_per_cm3": 9.69, "formation_energy_eV_per_atom": -0.633, "band_gap_eV": 0.0, "magnetic_order": "none"}, "notes_on_the_results": {"notes": ["Relaxed Pd₂TiSn: space group Fm-3m, 4 atoms in the primitive cell, 16.26 Å³ per atom, 9.69 g/cm³", "Neighbours: Pd has 4 Sn at 2.76 Å, 4 Ti at 2.76 Å and 6 Pd at 3.19 Å. Ti has 8 Pd at 2.76 Å and 6 Sn at 3.19 Å. Sn has 8 Pd at 2.76 Å and 6 Ti at 3.19 Å.", "Formation energy: −0.633 eV per atom, from fcc Pd (space group Fm-3m), ω-Ti (space group P6/mmm; PBE+D3 puts this form 15 meV per atom lower than hcp Ti) and white Sn (space group I4_1/amd; PBE+D3 puts this form 49 meV per atom lower than grey Sn).", "Magnetism: no moments. No lower state came from starting with parallel or opposed spins.", "Band gap (PBE+D3): none, so it is a metal. The density of states at the Fermi level, averaged over about 0.1 eV, is 0.61 per eV per atom."]}, "run_times": {"this_calculation": ["PBE+D3 single point, 7 runs: from 3 s (4 atoms, 5×5×5 k-mesh, spin-polarised) to 11 s (8 atoms, 256 k-points, spin-polarised, light settings) on 4 vCPUs, summing to 42 s.", "PBE+D3 relaxation, 2 runs (4 atoms): 4 s (8×8×8 k-mesh, 5 steps) and 6 s (15×15×15 k-mesh, 3 steps) on 4 vCPUs (AMD EPYC).", "PBE+D3 single point with band energies (4 atoms, 9×9×9 k-mesh, bands at 132 k-points): 9 s on 4 vCPUs (AMD EPYC).", "s-dftd3, D3 dispersion energies at several volumes (4 atoms): 2 s on 4 vCPUs (AMD EPYC).", "Together these used 4.2 vCPU-minutes."]}}